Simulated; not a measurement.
{"formula": "SiSe2", "space_group": "P2_1/c", "property": "core-level shift in X-ray photoemission", "of": {"line": "Si 2p", "reference": "silicon, in space group 227"}, "method": {"name": "r²SCAN without spin–orbit coupling, with a core electron taken out of one atom in a supercell of 72 atoms, and the valence electrons relaxed (ΔSCF). Our own script subtracts the reference crystal's result", "program": "VASP 6.6.1, with our DFT code and pydefect 0.10.1 for a charged supercell's images", "known_error": "In our tests on 31 lines of mostly covalent crystals with a gap and no oxygen or halogen, it missed the measured shifts by 0.3 eV on average, usually too high, and by about 0.9 in diamond, AlN and ZnS, while in ionic oxides most shifts were about 1 eV too high."}, "notes": ["The hole leaves the supercell charged. The screening part includes a correction of +0.30 eV for its periodic images, with the electrons' permittivity of 4.6 to 5.4 that our DFT code gives in r²SCAN.", "Counted from the valence band's top, as the known error's measurements of such crystals are too, a shift tells as much of that top as of the atom's charge. Counted from the Fermi level, as most spectra are, the line would lie higher by up to that top's real distance from the conduction band. The top is r²SCAN's, whose error differs between kinds of state, so a small shift between two crystals with unlike tops may be the functional's.", "The reference is counted from its valence band's top, so the shift is higher than it would be from its Fermi level, by up to its gap. The reference's hole is corrected for its periodic images, and that is subtracted with it.", "The sites of Si are numbered as the structure lists them, and a value without a site is the mean over its atoms.", "A positive shift is a higher binding energy than the reference's. The initial-state part is from the level's depth in the ground state, and the screening part is positive where the hole is screened less well than in the reference. Satellites, vibrations and surfaces are left out.", "The level's depth is from the crystal's own cell, and the screening part from two runs of the supercell with the same settings, with the hole and without. There the hole's atom is a species of its own, and the others may have softer PAW files.", "The reference was calculated at its measured structure.", "The remaining notes are on the crystal's structure and ground state.", "The gap in r²SCAN+rVV10 is typically 20 to 30% too narrow, by our tests."], "structure": {"cell": {"a": 6.302, "b": 16.984, "c": 6.173, "beta": 100.23}, "sites": [["Si", "4e", 0.1231, 0.0644, 0.1221], ["Si", "4e", 0.3649, 0.1951, 0.3578], ["Se", "4e", 0.0084, 0.0488, 0.7524], ["Se", "4e", -0.0024, 0.6809, 0.2584], ["Se", "4e", 0.4929, 0.1918, 0.7288], ["Se", "4e", 0.4856, 0.0778, 0.2434]], "relaxed_in": "r²SCAN+rVV10", "starting_structure": "a calculated one from the Materials Cloud three-dimensional crystals database, as copied in the data set Massive Atomic Diversity"}, "values": {"binding_energy_from_the_valence_band_top_eV": 100.17, "binding_energy_shift_eV": 1.38, "initial_state_part_eV": 0.9, "screening_part_eV": 0.48, "binding_energy_from_the_valence_band_top_by_site_eV": {"Si1": 100.16, "Si2": 100.17}, "binding_energy_shift_by_site_eV": {"Si1": 1.37, "Si2": 1.38}, "initial_state_part_by_site_eV": {"Si1": 0.88, "Si2": 0.92}, "screening_part_by_site_eV": {"Si1": 0.49, "Si2": 0.46}, "counted_from": "the valence band's top", "reference_counted_from": "the valence band's top"}, "ground_state": {"method": "r²SCAN+rVV10", "program": "our DFT code", "energy_above_hull_meV_per_atom": 0, "magnetic_order": "none"}, "run_times": {"this_property": ["Our DFT code, r²SCAN DFPT permittivity and Born charges with their ground state (24 atoms, 30 k-points, 30-point k-mesh for the density and further k-points of its own for the field's response): 68 s on 16 vCPUs (AMD EPYC).", "Our DFT code, r²SCAN DFPT permittivity and Born charges with their ground state (2 atoms, 9×9×9 k-mesh, 9×9×9 k-mesh for the density and further k-points of its own for the field's response): 3 s on 4 vCPUs (AMD EPYC).", "pydefect, image-charge correction, 2 runs: 1 to 2 s each on 4 vCPUs (AMD EPYC).", "Its runs, timed or not, include those on its reference."]}}